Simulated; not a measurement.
{"formula": "HfZr2Ni2Rh2As4", "space_group": "Pm", "property": "electric field gradients and quadrupole couplings", "method": {"name": "r²SCAN", "program": "our DFT code", "known_error": "In our tests on 74 crystals, 83 quadrupole couplings of various elements lay typically 10% from the measured ones, and within 25% four times in five, though small ones can be far off."}, "notes": ["The gradients are for atoms at rest. Vzz is the tensor's principal value of largest size. A coupling is the size of eQVzz/h, for the isotope's tabulated quadrupole moment Q (Stone, IAEA, INDC(NDS)-0833, 2021). A site's number counts its element's sites in the structure's order.", "Spin–orbit coupling is left out, which can move the gradients at and beside Hf. In our tests it moved some heavy elements' by next to nothing, and Bi's in Bi₂Se₃ by over half."], "caution": "Some of these results are doubtful; see the notes after them.", "structure": {"cell": {"a": 6.501, "b": 3.856, "c": 7.339, "beta": 90.58}, "sites": [["Hf", "1a", 0, 0, 0], ["Zr", "1b", 0.0631, 0.5, 0.632], ["Zr", "1b", 0.5436, 0.5, 0.4829], ["Ni", "1a", 0.8881, 0, 0.3703], ["Ni", "1b", 0.1508, 0.5, 0.2558], ["Rh", "1a", 0.3587, 0, 0.7469], ["Rh", "1b", 0.6867, 0.5, 0.8742], ["As", "1a", 0.2635, 0, 0.4064], ["As", "1a", 0.762, 0, 0.6795], ["As", "1b", 0.3088, 0.5, 0.9612], ["As", "1b", 0.7848, 0.5, 0.1971]], "relaxed_in": "r²SCAN", "starting_structure": "a calculated one from the Open Quantum Materials Database"}, "values": {"sites": {"Hf": {"Vzz_1e21_V_per_m2": -12.0, "asymmetry": 0.83, "isotope": "177Hf", "quadrupole_coupling_size_MHz": 975, "highest_NQR_line_MHz": 193}, "Zr1": {"Vzz_1e21_V_per_m2": -1.29, "asymmetry": 0.53, "isotope": "91Zr", "quadrupole_coupling_size_MHz": 5.48, "highest_NQR_line_MHz": 1.57}, "Zr2": {"Vzz_1e21_V_per_m2": -3.95, "asymmetry": 0.08, "isotope": "91Zr", "quadrupole_coupling_size_MHz": 16.8, "highest_NQR_line_MHz": 5.04}, "Ni1": {"Vzz_1e21_V_per_m2": 1.98, "asymmetry": 0.15, "isotope": "61Ni", "quadrupole_coupling_size_MHz": 7.77, "highest_NQR_line_MHz": 3.9}, "Ni2": {"Vzz_1e21_V_per_m2": -1.76, "asymmetry": 0.38, "isotope": "61Ni", "quadrupole_coupling_size_MHz": 6.89, "highest_NQR_line_MHz": 3.53}, "Rh1": {"Vzz_1e21_V_per_m2": 2.62, "asymmetry": 0.72}, "Rh2": {"Vzz_1e21_V_per_m2": -3.6, "asymmetry": 0.84}, "As1": {"Vzz_1e21_V_per_m2": 9.9, "asymmetry": 0.08, "Vzz_axis": "towards a neighbouring Rh", "isotope": "75As", "quadrupole_coupling_size_MHz": 74.4, "highest_NQR_line_MHz": 37.3}, "As2": {"Vzz_1e21_V_per_m2": 3.52, "asymmetry": 0.58, "Vzz_axis": "at 12° to its shortest bond (to Ni)", "isotope": "75As", "quadrupole_coupling_size_MHz": 26.4, "highest_NQR_line_MHz": 13.9}, "As3": {"Vzz_1e21_V_per_m2": 3.43, "asymmetry": 0.67, "Vzz_axis": "at 71° to its shortest bond (to Ni)", "isotope": "75As", "quadrupole_coupling_size_MHz": 25.8, "highest_NQR_line_MHz": 13.8}, "As4": {"Vzz_1e21_V_per_m2": -11.8, "asymmetry": 0.47, "Vzz_axis": "towards a neighbouring Zr", "isotope": "75As", "quadrupole_coupling_size_MHz": 89.0, "highest_NQR_line_MHz": 46.2}}}, "ground_state": {"method": "r²SCAN", "program": "our DFT code", "energy_above_hull_meV_per_atom": 73, "magnetic_order": "none"}, "notes_on_the_results": {"notes": ["By Löwdin's projections, As1's p orbital along the axis of Vzz holds 1.21 electrons, and the two across it 1.32 each on average; As2's p orbital along the axis of Vzz holds 1.27 electrons, and the two across it 1.26 each on average; As4's p orbital along the axis of Vzz holds 1.34 electrons, and the two across it 1.24 each on average. These counts move charge from anions to cations, so they compare only between sites with like neighbours, and to about 0.03 electron. In our tests an imbalance of under 0.2 electron followed the gradient poorly.", "The gradient at Ni1 and Ni2 is less sure than the known error says. In our repeats of gradients over 0.3 × 10²¹ V/m² that passed our other checks, our DFT code's and VASP's sizes differed by over a quarter at 17 of 48 sites of Ni and 12 of 44 of Ir, against 4% of all others.", "At Hf, Zr1, Zr2, Ni1, Ni2, Rh1 and Rh2, a coarser mesh of k-points may change the gradient by up to a quarter, or by 0.04 × 10²¹ V/m² where it is small.", "Where the asymmetry is near 1, Vzz's sign and axis say little."]}, "run_times": {"this_property": ["Our DFT code, r²SCAN single point with electric field gradients, 2 runs (11 atoms): 44 s (480 k-points) and 51 s (1,008 k-points) on 16 vCPUs (Intel Xeon).", "Our DFT code, r²SCAN single point (11 atoms, 480 k-points): 45 s on 16 vCPUs (Intel Xeon).", "Together these used 37 vCPU-minutes."]}}